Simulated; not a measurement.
{"formula": "CaSc2Pd4Zn", "space_group": "R-3m", "property": "relaxed structure and formation energy", "method": {"name": "r²SCAN", "program": "dft", "known_error": "On alloys and other crystals with few anions or none in our tests, it missed measured formation enthalpies by 0.05 eV per atom and volumes by 1.5% on average. Its competing phases and elements may have used any of our builds. Put on one zero, their energies agreed within 0.13 meV per atom in nine of ten, but about one magnetic run in fifty ended in another state."}, "notes": ["A learned potential took the relaxation's first steps, and DFT finished it. No distortion of lower symmetry was looked for, except any that an order of spins or orbitals brings, so the crystal may be unstable against one.", "The hull is built from a list of measured and predicted phases of these elements, in the same method. Most of those were relaxed by a learned potential and then loosely by DFT, which in a few left the potential's cell as it was.", "In our tests the cohesive energies of 22 transition metals missed by 0.4 eV per atom on average, and a compound carries its elements' errors in proportion.", "The states at the Fermi level are averaged over about 0.1 eV.", "A label such as Pd1 counts that element's sites, in the structure's order.", "Our list of phases has no other structure of this formula, so none was compared."], "values": {"formation_energy_eV_per_atom": -0.737, "energy_above_hull_meV_per_atom": 90, "cohesive_energy_eV_per_atom": 4.24, "band_gap_eV": 0.0, "states_at_fermi_level_per_eV_per_atom": 0.51, "unenhanced_sommerfeld_coefficient_mJ_per_K2_per_mol_of_atoms": 1.21, "density_g_per_cm3": 7.18, "volume_Å3_per_atom": 17.95, "magnetic_order": "none", "dimensions_of_bonding": 3, "is_polar": false, "nearest_neighbours_Å": {"Pd–Zn": 2.59, "Sc–Pd": 2.68, "Ca–Pd": 2.97}, "neighbours": {"Ca": "8 Pd (6 at 2.97 and 2 at 3.00 Å) and 6 Sc at 3.45 Å", "Sc": "7 Pd (1 at 2.68, 3 at 2.77 and 3 at 2.78 Å), 3 Zn at 3.17 Å and 3 Ca at 3.45 Å", "Pd1": "4 Sc (1 at 2.68 and 3 at 2.77 Å), 3 Zn at 2.81 Å, 1 Ca at 3.00 Å and 3 Pd at 3.12 Å", "Pd2": "1 Zn at 2.59 Å, 3 Sc at 2.78 Å, 3 Ca at 2.97 Å and 3 Pd at 3.12 Å", "Zn": "8 Pd (2 at 2.59 and 6 at 2.81 Å) and 6 Sc at 3.17 Å"}, "lowest_mixture_of_other_formulas": [{"formula": "ScPd", "space_group": "Pm-3m", "share_of_atoms": 0.312, "formation_energy_eV_per_atom": -0.908, "structure_is_from": "the Materials Project"}, {"formula": "Ca2Pd2Zn", "space_group": "Immm", "share_of_atoms": 0.312, "formation_energy_eV_per_atom": -0.701, "structure_is_by_analogy": true}, {"formula": "Sc2Pd5Zn", "space_group": "Pbam", "share_of_atoms": 0.25, "formation_energy_eV_per_atom": -0.894, "structure_is_by_analogy": true}, {"formula": "ScPd2Zn", "space_group": "I4/mmm", "share_of_atoms": 0.125, "formation_energy_eV_per_atom": -0.81, "structure_is_from": "OQMD"}], "energy_above_that_mixture_meV_per_atom": 90}, "structure": {"cell": {"a": 4.588, "c": 23.626}, "sites": [["Ca", "3a", 0, 0, 0], ["Sc", "6c", 0, 0, 0.2401], ["Pd", "6c", 0, 0, 0.1269], ["Pd", "6c", 0, 0, 0.3902], ["Zn", "3b", 0, 0, 0.5]], "relaxed_in": "r²SCAN", "before_relaxation": {"source": "a calculated one from the Alexandria database", "space_group": "R-3m", "cell": {"a": 4.609, "c": 23.993}, "sites": [["Ca", "3a", 0, 0, 0], ["Sc", "6c", 0, 0, 0.2398], ["Pd", "6c", 0, 0, 0.1266], ["Pd", "6c", 0, 0, 0.3902], ["Zn", "3b", 0, 0, 0.5]]}}, "notes_on_the_results": {"notes": ["The formation energy is relative to fcc Ca, hcp Sc (ferromagnetic in r²SCAN, unlike the real metal; the moments lower that metal by about 40 meV per Sc atom), fcc Pd (ferromagnetic in r²SCAN, unlike the real metal; the moments lower that metal by about 10 meV per Pd atom) and hcp Zn.", "No lower state came from starting with parallel or opposed spins."]}, "run_times": {"relaxation_and_ground_state": ["The learned potential PET-MAD, first guess at the structure, which DFT may not use (8 atoms): 13 s on 4 vCPUs (AMD EPYC).", "r²SCAN single point, 9 runs: from 7 s (8 atoms, 64 k-points, spin-polarised) to 34 s (16 atoms, 128 k-points, spin-polarised, light settings) on 4 vCPUs (Intel Xeon), summing to 3.0 min.", "r²SCAN single point, 2 runs (16 atoms, 128 k-points, spin-polarised, light settings): 14 to 16 s each on 16 vCPUs (AMD EPYC).", "r²SCAN relaxation (8 atoms, 256 k-points, 5 steps): 38 s on 4 vCPUs (Intel Xeon).", "r²SCAN single point with band energies (8 atoms, 392 k-points, bands at 154 k-points): 9 s on 16 vCPUs (AMD EPYC).", "Together these used 26 vCPU-minutes."]}}